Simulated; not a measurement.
{"formula": "Y3IrGa3Si2", "space_group": "P-62m", "property": "plasma frequency and Fermi velocity", "method": {"name": "r²SCAN", "program": "The DFT code and BoltzTraP2 26.3.1", "known_error": "In our tests on 28 metals, its plasma frequencies missed the measured ones by 13% in the median and were mostly too high, most of all in the magnets Fe and FeSn, at 1.7 and 2.6 times the measured."}, "notes": ["BoltzTraP2 interpolated the bands from 126 irreducible k-points. The sums over the Fermi surface are at 300 K, without spin–orbit coupling. The plasma frequency is Drude's, unscreened. All electrons are taken to have one mean free path λ, which isn't calculated. Correlations that make electrons heavier are left out."], "values": {"plasma_frequency_eV": 2.97, "rms_fermi_velocity_1e5_m_per_s": 5.44, "resistivity_times_mean_free_path_1e-16_ohm_m2": 31.4, "lowest_plasma_frequency_eV": 2.81, "highest_plasma_frequency_eV": 3.28, "resistivity_times_mean_free_path_along_best_axis_1e-16_ohm_m2": 22.5, "resistivity_times_mean_free_path_along_worst_axis_1e-16_ohm_m2": 39.1}, "structure": {"cell": {"a": 6.89, "c": 4.195}, "sites": [["Y", "3f", 0.4143, 0, 0], ["Ir", "1a", 0, 0, 0], ["Ga", "3g", 0.7648, 0, 0.5], ["Si", "2d", "1/3", "2/3", 0.5]], "relaxed_in": "r²SCAN", "starting_structure": "a calculated one from the Alexandria database"}, "ground_state": {"method": "r²SCAN", "program": "dft", "energy_above_hull_meV_per_atom": 62, "magnetic_order": "none"}, "notes_on_the_results": {"notes": ["The plasma frequency is 2.81 eV in the ab plane and 3.28 along c, with a root mean square of 2.97. On their own k-mesh, these sums have 0.22 states per eV and atom at the Fermi level.", "The resistivity times λ is 39.1 × 10⁻¹⁶ Ω m² in the ab plane and 22.5 along c, with a harmonic mean of 31.4."]}, "run_times": {"this_property": ["r²SCAN single point with band energies (9 atoms, 360 k-points, bands at 48 k-points): 23 s on 4 vCPUs (AMD EPYC).", "r²SCAN single point with band energies, 2 runs (9 atoms, 360 k-points): 14 s (bands at 126 k-points) and 17 s (bands at 320 k-points) on 16 vCPUs (AMD EPYC).", "BoltzTraP2, band interpolation and Boltzmann transport, 2 runs (9 atoms): 7 s (6 bands, 126 irreducible k-points) and 8 s (5 bands, 48 irreducible k-points) on 4 vCPUs (Intel Xeon).", "Together these used 11 vCPU-minutes."]}}